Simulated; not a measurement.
{"formula": "YAg2Al2", "space_group": "I4/mmm", "property": "orbital make-up of the electronic states", "method": {"name": "r²SCAN, with Löwdin's projections of the states", "program": "our DFT code", "known_error": "In our tests on 61 crystals, our DFT code and VASP agreed within 0.05 eV on a centre and 1 point on a share nine times in ten, but another choice of orbitals often changes a share by 10 to 60% of itself, and typically moves a centre by 0.1 eV, or by 0.3 for an early metal's d and 0.7 for a metal's p."}, "notes": ["Our DFT code projects the states on free atoms' orbitals, made orthogonal by Löwdin's method, and our own script averages over energy, so counts and shares are approximate.", "A shell's centre is the mean energy of the middle 80% of its filled states, over all its element's atoms, and its marks are the means around their 10% and 90% points. Its count includes its share of the bonds, so a formally empty shell has one too.", "Energies are from the Fermi level, and states are counted down to −12 eV, or −17 for Y 4d and Al 3p. A shell may have gaps between its marks, so its centre is a mean and needn't be a level. Weight in a distant band can pull a mark far out, and the centre too.", "Densities of states are of both spins, and are converged to about 5%, except beside narrow peaks and in dips. Those at the Fermi level are averaged over about 0.1 eV, so beside a steep edge they take in its tail.", "The rest of the states lies in shells that aren't named, such as most elements' outer s, or in no orbital, as between the atoms. Most metals' empty p shells aren't projected on, so their neighbours' counts and shares take in part of that weight.", "The d shell of Y is wide enough to take in part of the neighbours' states, so its weight in the filled states and at the Fermi level can be too high."], "structure": {"cell": {"a": 4.332, "c": 10.629}, "sites": [["Y", "2a", 0, 0, 0], ["Ag", "4d", 0, 0.5, 0.25], ["Al", "4e", 0, 0, 0.3821]], "relaxed_in": "r²SCAN", "starting_structure": "a calculated one from the Open Quantum Materials Database"}, "values": {"filled_shells": {"Y 4d": {"electrons_per_atom": 2.0, "centre_eV": -1.8, "lower_mark_eV": -5.9, "upper_mark_eV": -0.2}, "Ag 4d": {"electrons_per_atom": 9.7, "centre_eV": -5.48, "lower_mark_eV": -6.4, "upper_mark_eV": -4.5}, "Al 3p": {"electrons_per_atom": 2.6, "centre_eV": -2.58, "lower_mark_eV": -6.2, "upper_mark_eV": -0.4}}, "states_at_the_fermi_level_per_eV_per_atom": 0.49, "mean_states_per_eV_per_atom_in_ranges_from_the_fermi_level": {"−1.5 to 0 eV": 0.52, "−0.3 to 0 eV": 0.57, "0 to 0.3 eV": 0.41, "0 to 1.5 eV": 0.33}, "shares_at_the_fermi_level_percent": {"Y 4d": 42, "Al 3p": 39, "Ag 4d": 6, "the rest": 12}, "states_at_the_fermi_level_per_eV_per_atom_of_its_element": {"Y 4d": 1.03, "Ag 4d": 0.079, "Al 3p": 0.49}}, "ground_state": {"method": "r²SCAN", "program": "our DFT code", "energy_above_hull_meV_per_atom": 71, "magnetic_order": "none"}, "notes_on_the_results": {"notes": ["Within 1.5 eV of the Fermi level the density of states, per eV and atom and averaged over about 0.1 eV, is highest (0.60) at −0.50 eV. It stays above half of that from −2.03 to +1.18 eV, which reaches beyond those 1.5 eV. Within 1.5 eV of the Fermi level it is lowest (0.20) at +1.40 eV."]}, "run_times": {"this_property": ["Our DFT code, r²SCAN single point with density of states (5 atoms, 9×9×9 k-mesh, 16×16×16 k-mesh for the density of states): 15 s on 4 vCPUs (AMD EPYC)."]}}